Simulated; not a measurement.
{"formula": "C14H14CdO8", "space_group": "P-1", "property": "electric field gradients and quadrupole couplings", "method": {"name": "r²SCAN+rVV10", "program": "dft", "known_error": "In our tests on 74 crystals, 83 quadrupole couplings of various elements lay typically 10% from the measured ones, and within 25% four times in five, though small ones can be far off."}, "notes": ["The gradients are for atoms at rest. Vzz is the tensor's principal value of largest size. A coupling is the size of eQVzz/h, for the isotope's tabulated quadrupole moment Q (Stone, IAEA, INDC(NDS)-0833, 2021). A site's number counts its element's sites in the structure's order.", "Our tests had no ²H. Where water or a CH₃, NH₃ or NH₄ group turns, a measured coupling is an average, and can be far smaller.", "The remaining notes are on the crystal's structure and ground state.", "The gap in r²SCAN+rVV10 is typically 20 to 30% too narrow, by our tests."], "caution": "Some of these results are doubtful; see the notes after them.", "structure": {"cell": {"a": 6.884, "b": 8.092, "c": 12.956, "alpha": 90.99, "beta": 83.46, "gamma": 71}, "sites": [["Cd", "2i", 0.1218, 0.2712, 0.0175], ["H", "2i", 0.0569, 0.8345, 0.4541], ["H", "2i", 0.0811, 0.6733, 0.6142], ["H", "2i", 0.077, 0.4704, 0.2483], ["H", "2i", 0.1457, -0.0034, 0.8699], ["H", "2i", 0.136, 0.0419, 0.6929], ["H", "2i", 0.2107, -0.0008, 0.3385], ["H", "2i", 0.3088, 0.6737, 0.0585], ["H", "2i", 0.3827, -0.0317, 0.8863], ["H", "2i", 0.2618, 0.6692, 0.7817], ["H", "2i", 0.2215, 0.8387, 0.9964], ["H", "2i", 0.3102, 0.4688, 0.7091], ["H", "2i", 0.3062, 0.8151, 0.2468], ["H", "2i", 0.3713, 0.7706, 0.4276], ["H", "2i", 0.3842, 0.6315, 0.5936], ["C", "2i", 0.0703, 0.3382, 0.3903], ["C", "2i", 0.0931, 0.1789, 0.5523], ["C", "2i", 0.1565, 0.4167, 0.3139], ["C", "2i", 0.1762, 0.266, 0.4746], ["C", "2i", 0.1983, 0.1107, 0.6336], ["C", "2i", 0.232, 0.0642, 0.1806], ["C", "2i", 0.2884, 0.4449, 0.8703], ["C", "2i", 0.3122, 0.9459, 0.266], ["C", "2i", 0.3523, 0.5294, 0.7758], ["C", "2i", 0.3574, 0.4241, 0.3182], ["C", "2i", 0.3751, 0.2806, 0.481], ["C", "2i", 0.3938, 0.129, 0.6409], ["C", "2i", 0.4638, 0.3602, 0.4008], ["C", "2i", 0.4805, 0.2129, 0.5666], ["O", "2i", 0.0442, 0.1019, 0.1687], ["O", "2i", 0.093, 0.4719, 0.8891], ["O", "2i", 0.1838, 0.7451, 0.0316], ["O", "2i", 0.2372, 0.0087, 0.9196], ["O", "2i", 0.3545, 0.1222, 0.1239], ["O", "2i", 0.4143, 0.3491, 0.9235], ["O", "2i", 0.4326, 0.4973, 0.2353], ["O", "2i", 0.4827, 0.0587, 0.7254]], "relaxed_in": "r²SCAN+rVV10", "starting_structure": "a measured one from the Crystallography Open Database"}, "values": {"sites": {"Cd": {"Vzz_1e21_V_per_m2": -6.74, "asymmetry": 0.23}, "H1": {"Vzz_1e21_V_per_m2": 2.92, "asymmetry": 0.07, "isotope": "2H", "quadrupole_coupling_size_MHz": 0.202, "highest_NQR_line_MHz": 0.155}, "H2": {"Vzz_1e21_V_per_m2": 2.95, "asymmetry": 0.07, "isotope": "2H", "quadrupole_coupling_size_MHz": 0.204, "highest_NQR_line_MHz": 0.156}, "H3": {"Vzz_1e21_V_per_m2": 2.76, "asymmetry": 0.08, "isotope": "2H", "quadrupole_coupling_size_MHz": 0.191, "highest_NQR_line_MHz": 0.147}, "H4": {"Vzz_1e21_V_per_m2": 3.68, "asymmetry": 0.09, "isotope": "2H", "quadrupole_coupling_size_MHz": 0.254, "highest_NQR_line_MHz": 0.196}, "H5": {"Vzz_1e21_V_per_m2": 2.83, "asymmetry": 0.08, "isotope": "2H", "quadrupole_coupling_size_MHz": 0.196, "highest_NQR_line_MHz": 0.151}, "H6": {"Vzz_1e21_V_per_m2": 2.64, "asymmetry": 0.08, "isotope": "2H", "quadrupole_coupling_size_MHz": 0.183, "highest_NQR_line_MHz": 0.14}, "H7": {"Vzz_1e21_V_per_m2": 3.78, "asymmetry": 0.11, "isotope": "2H", "quadrupole_coupling_size_MHz": 0.261, "highest_NQR_line_MHz": 0.203}, "H8": {"Vzz_1e21_V_per_m2": 3.05, "asymmetry": 0.11, "isotope": "2H", "quadrupole_coupling_size_MHz": 0.211, "highest_NQR_line_MHz": 0.164}, "H9": {"Vzz_1e21_V_per_m2": 2.56, "asymmetry": 0.08, "isotope": "2H", "quadrupole_coupling_size_MHz": 0.177, "highest_NQR_line_MHz": 0.136}, "H10": {"Vzz_1e21_V_per_m2": 3.33, "asymmetry": 0.15, "isotope": "2H", "quadrupole_coupling_size_MHz": 0.23, "highest_NQR_line_MHz": 0.182}, "H11": {"Vzz_1e21_V_per_m2": 2.55, "asymmetry": 0.07, "isotope": "2H", "quadrupole_coupling_size_MHz": 0.176, "highest_NQR_line_MHz": 0.135}, "H12": {"Vzz_1e21_V_per_m2": 2.54, "asymmetry": 0.08, "isotope": "2H", "quadrupole_coupling_size_MHz": 0.176, "highest_NQR_line_MHz": 0.135}, "H13": {"Vzz_1e21_V_per_m2": 2.96, "asymmetry": 0.1, "isotope": "2H", "quadrupole_coupling_size_MHz": 0.205, "highest_NQR_line_MHz": 0.159}, "H14": {"Vzz_1e21_V_per_m2": 2.99, "asymmetry": 0.11, "isotope": "2H", "quadrupole_coupling_size_MHz": 0.207, "highest_NQR_line_MHz": 0.161}, "C1": {"Vzz_1e21_V_per_m2": 2.71, "asymmetry": 0.34}, "C2": {"Vzz_1e21_V_per_m2": 2.81, "asymmetry": 0.31}, "C3": {"Vzz_1e21_V_per_m2": 2.38, "asymmetry": 0.41}, "C4": {"Vzz_1e21_V_per_m2": 2.17, "asymmetry": 0.08}, "C5": {"Vzz_1e21_V_per_m2": 2.11, "asymmetry": 0.48}, "C6": {"Vzz_1e21_V_per_m2": 4.01, "asymmetry": 0.34}, "C7": {"Vzz_1e21_V_per_m2": 4.09, "asymmetry": 0.39}, "C8": {"Vzz_1e21_V_per_m2": 4.11, "asymmetry": 0.22}, "C9": {"Vzz_1e21_V_per_m2": 3.96, "asymmetry": 0.19}, "C10": {"Vzz_1e21_V_per_m2": -3.69, "asymmetry": 0.22}, "C11": {"Vzz_1e21_V_per_m2": 2.87, "asymmetry": 0.06}, "C12": {"Vzz_1e21_V_per_m2": -3.6, "asymmetry": 0.2}, "C13": {"Vzz_1e21_V_per_m2": 1.32, "asymmetry": 0.2}, "C14": {"Vzz_1e21_V_per_m2": 1.25, "asymmetry": 0.23}, "O1": {"Vzz_1e21_V_per_m2": -10.7, "asymmetry": 0.8, "Vzz_axis": "at 86° to its shortest bond (to C)", "isotope": "17O", "quadrupole_coupling_size_MHz": 6.62, "highest_NQR_line_MHz": 1.81}, "O2": {"Vzz_1e21_V_per_m2": -10.5, "asymmetry": 0.98, "isotope": "17O", "quadrupole_coupling_size_MHz": 6.51, "highest_NQR_line_MHz": 1.73}, "O3": {"Vzz_1e21_V_per_m2": -14.4, "asymmetry": 0.67, "Vzz_axis": "at 88° to the line to its nearest atom, an H", "isotope": "17O", "quadrupole_coupling_size_MHz": 8.91, "highest_NQR_line_MHz": 2.49}, "O4": {"Vzz_1e21_V_per_m2": -11.9, "asymmetry": 0.88, "Vzz_axis": "at 88° to the line to its nearest atom, an H", "isotope": "17O", "quadrupole_coupling_size_MHz": 7.35, "highest_NQR_line_MHz": 1.98}, "O5": {"Vzz_1e21_V_per_m2": -9.28, "asymmetry": 0.99, "isotope": "17O", "quadrupole_coupling_size_MHz": 5.75, "highest_NQR_line_MHz": 1.52}, "O6": {"Vzz_1e21_V_per_m2": -11.5, "asymmetry": 0.46, "Vzz_axis": "at 86° to its shortest bond (to C)", "isotope": "17O", "quadrupole_coupling_size_MHz": 7.1, "highest_NQR_line_MHz": 2.05}, "O7": {"Vzz_1e21_V_per_m2": 17.3, "asymmetry": 0.78, "Vzz_axis": "at 32° to its shortest bond (to C)", "isotope": "17O", "quadrupole_coupling_size_MHz": 10.7, "highest_NQR_line_MHz": 2.94}, "O8": {"Vzz_1e21_V_per_m2": 17.6, "asymmetry": 0.7, "Vzz_axis": "at 31° to its shortest bond (to C)", "isotope": "17O", "quadrupole_coupling_size_MHz": 10.9, "highest_NQR_line_MHz": 3.02}}}, "ground_state": {"method": "r²SCAN+rVV10", "program": "dft", "energy_above_hull_meV_per_atom": 173, "magnetic_order": "none"}, "notes_on_the_results": {"notes": ["By Löwdin's projections, O3's p orbital along the axis of Vzz holds 1.96 electrons, and the two across it 1.59 each on average; O7's p orbital along the axis of Vzz holds 1.25 electrons, and the two across it 1.73 each on average; O8's p orbital along the axis of Vzz holds 1.25 electrons, and the two across it 1.73 each on average. These counts move charge from anions to cations, so they compare only between sites with like neighbours, and to about 0.03 electron. In our tests such counts followed large changes of a gradient, but not always those of about 10%.", "Where the asymmetry is near 1, Vzz's sign and axis say little."]}, "run_times": {"this_property": ["r²SCAN+rVV10 single point with electric field gradients (74 atoms, 72 k-points): 52 s on 16 vCPUs (AMD EPYC).", "r²SCAN+rVV10 single point (74 atoms, 72 k-points): 62 s on 16 vCPUs (AMD EPYC).", "Together these used 30 vCPU-minutes."]}}